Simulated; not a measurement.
{"formula": "BaAg6Sn2", "space_group": "P4/mmm", "property": "optical response and colour of a metal", "method": {"name": "r²SCAN", "program": "dft", "known_error": "In our tests on 21 metals, its reflectance near 633 nm missed the measured one by 4 percentage points in the median, but by 19 to 28 in copper, TiN and AuAl₂, and in an earlier test by 38 in VN."}, "notes": ["The spectrum is that of independent particles, without local fields or spin–orbit coupling. The free electrons' damping isn't calculated, but taken as 0.1 eV. The transitions between bands are smeared by 0.1 eV, and their lifetimes, which would smooth peaks and dips, are left out.", "A reflectance is a flat surface's at normal incidence, and the colour is that of its mirror reflection in daylight. They and ε are means over polarisations. The film is free-standing and has that mean ε, and the sunlight is AM1.5G. The sphere is far smaller than the wavelength, and a value for a range is a mean over photon energy. The dip is the lowest clear local minimum from 390 to 750 nm, and its place is only rough.", "r²SCAN puts the filled d bands of Ag too high, so any transitions from them begin too low, in a true metal by some tenths of an eV.", "The lowest plasmon is taken as the first energy at which ε₁ rises through zero with an ε₂ under 2, or under 5 if that zero is sharp. The strongest peak of energy loss can lie far higher. Over 8 eV ε₁ often grazes zero, so the plasmon can be many eV wide, and another zero could have counted. Its energy hasn't been tested against measurement."], "structure": {"cell": {"a": 4.802, "c": 8.921}, "sites": [["Ba", "1a", 0, 0, 0], ["Ag", "1b", 0, 0, 0.5], ["Ag", "1d", 0.5, 0.5, 0.5], ["Ag", "4i", 0, 0.5, 0.3268], ["Sn", "2h", 0.5, 0.5, 0.1637]], "relaxed_in": "r²SCAN", "starting_structure": "a calculated one from the Alexandria database"}, "values": {"unscreened_plasma_energy_of_free_electrons_eV": 4.85, "polarisation_of_plasmon_and_onset": "none, as they are those of the mean ε", "lowest_plasmon_eV": 8.23, "interband_onset_eV": null, "reflectance_percent": {"450 nm": 56, "550 nm": 61, "633 nm": 58, "650 nm": 57}, "permittivity_at_633_nm": {"ε1": -6.2, "ε2": 18}, "dip_in_reflectance": {"wavelength_nm": 710, "reflectance_percent": 54}, "interband_ε2": {"0.5 eV": 42, "0.75 eV": 48, "1 eV": 32, "1.25 eV": 26, "1.5 eV": 15, "2 eV": 17, "3 eV": 8.7, "5 eV": 4.4}, "plasmonic_quality_−ε1/ε2_at_633_nm": 0.34, "colour_CIELAB": {"L*": 82, "a*": -3, "b*": 3, "C*": 4}, "sunlight_absorbed_by_an_opaque_piece_percent": 37, "daylight_through_a_10_nm_film_percent": 31, "width_of_hyperbolic_range_eV": 0.0, "absorption_of_a_small_sphere_in_water_um2_per_um3": {"400 to 700 nm": 20, "700 to 1350 nm": 7.0}, "mean_interband_ε2_from_800_to_2500_nm": 32}, "ground_state": {"method": "r²SCAN", "program": "dft", "energy_above_hull_meV_per_atom": 34, "magnetic_order": "none"}, "notes_on_the_results": {"notes": ["The free electrons' plasma energy is 4.85 eV (4.8 across c and 4.9 along c). With the transitions between bands, the lowest plasmon lies at 8.23 eV, where the mean ε₁ rises through zero and ε₂, with the free electrons' part, is 2.0. By axis, the lowest plasmons are: none under 8 eV (a zero at 1.66 eV is too damped) across c and 7.91 eV along c.", "The mean ε₂ of the transitions between bands is already over 1 at 0.3 eV, the lowest energy that is looked at, so no onset is given. A clear window, in which it stays under 1 just above the plasmon, is looked for only where the plasmon lies under 5 eV.", "At 633 nm, by axis, ε is −0.14 + 16i across c and −18 + 22i along c. Depending on the polarisation, it reflects 51% across c and 74% along c, a contrast of 23 points.", "The absorption of a small sphere of it in water has no strong, clear peak between 0.5 and 5 eV, but rises to 100 μm² per μm³ by 5 eV. The sphere's plasmon needs ε₁ near −3.5 and a small ε₂.", "From 1.66 eV to 1.95 eV, ε₁ is negative for one polarisation and positive for another, and that is the widest of several such stretches. But to count as hyperbolic it has to be larger in size than ε₂ in both, and no such range is 0.05 eV wide. Within that stretch it comes nearest at 1.80 eV, where ε is 2.4 + 14i across c and −16 + 20i along c."]}, "run_times": {"this_property": ["r²SCAN single point with independent-particle optics (9 atoms, 294 k-points, 147-point k-mesh for the optics, 142 bands, k·p interpolation between the k-points): 98 s on 4 vCPUs (AMD EPYC)."]}}